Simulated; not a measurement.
{"step": "CHCC* → CH* + C2*", "face": "ε-TaN(10-11)", "about": "Part of a network of reactions for the thermal atomic layer deposition of TaN on itself. The slab was cut from the crystal at rev-vdW-DF2's lattice (a = 5.210, c = 2.913 Å), and is 9.2 Å thick, with its lowest 58% of atoms held and N outermost. In rev-vdW-DF2 it had the lowest surface energy of 12 endings with the film's own formula, of 4 low-index faces that aren't polar, each in its smallest cell. In rev-vdW-DF2's tests of this slab with Cl, CO and an adatom, a finer k-mesh than the energies' moved an energy of adsorption by up to 0.02 eV (0.7%), a wider cell (where the site was the same) by 0.006 eV (0.3%), and more held layers by 0.03 eV (1.1%), where the percentages are of those energies' mean size. Vibrations are taken on a rigid slab, so by the reduced mass the stretch of a bond to one of its N, other than H's, can be a quarter or more too low. The film is taken to be this form of the crystal, though it may grow in another, or be amorphous.", "method": "Plane-wave PAW DFT in our DFT code. rev-vdW-DF2 made the structures and vibrations, from starts that learned potentials proposed, and r²SCAN+rVV10, optB88-vdW and RPBE are single points on those structures. optB88-vdW is close kin to rev-vdW-DF2, so their agreement shows little, and RPBE has no dispersion, so it binds large fragments too weakly. A star marks what is adsorbed. Each fragment is alone in its cell on a clean face, where a film that grows is crowded and rough. Energies are electronic, with no zero-point energy unless they say so. The slab is Ta48N48, with its lowest 56 atoms held, in a cell of 1.12 nm² by 25 Å, with a dipole correction. Its k-mesh is 2×2 shifted for structures and 3×3 shifted for energies, which are extrapolated from a Gaussian smearing of 0.2 eV. Each energy had a search for lower electronic states. rev-vdW-DF2's also tested for a magnet, and the other methods have spin only where it found one. Wavenumbers are with the slab held still, so by the reduced mass the stretch of a bond to one of its atoms is too low, by up to about half where that atom is much the lighter. Reactants and products are each at their lowest found, and apart, from runs that aren't among those timed here. Atoms count as bonded within 1.22 times the sum of their covalent radii plus 0.1 Å, and hollows of different stacking aren't told apart.", "search": "The learned potential PET-MAD began 18 scans and 40 guesses with the bonds half made, and refined the lowest, which it also tried at 24 other places. Another learned potential climbed from 32 copies of the lowest tops. DFT tried 1 of the lowest paths, and a lower one may exist. Moves between sites and conformers are taken to be faster than the step. One calculator jumped between all these structures, which is the likely cause of any warning on its trajectory's energy.", "known_errors": ["Against 15 barriers of small molecules on Ru, Rh, Ir and NiAl, derived from measurements (three are those of functionals that match molecular beams, one of them RPBE), the mean absolute error was 0.41 eV (46% of the mean size) in rev-vdW-DF2, 0.50 (55%) in r²SCAN+rVV10, 0.35 (39%) in optB88-vdW and 0.16 (18%) in RPBE. On average rev-vdW-DF2 put the 7 from the gas 0.56 eV (77%) too low, the 5 splittings on the surface 0.29 eV (31%) too low and the 3 recombinations 0.28 eV (22%) too high. In rev-vdW-DF2, 29 differences between them of over 0.2 eV (0.87 on average) were 58% off, and 86% had the right sign. So rev-vdW-DF2 missed our pass mark (0.2 eV and 25%, with differences under 50% off and 85% right in sign). RPBE met it. Trends between faces are barely tested. No measured case had a halogen, a precursor or a large ligand, or was on Mo or a silicide.", "A random 162 steps were searched again on PET-MAD alone, about three times as hard and from another seed. In rev-vdW-DF2 its top was over 0.1 eV lower (about 14% of a typical barrier) in 24, and that much higher in 11. Only 10 of the lower ones were converged saddles that lead to the products, and those were at most 0.5 eV lower.", "As a test of the program alone, VASP made r²SCAN+rVV10 single points on the same structures for 1099 steps of smaller fragments without spin. Its barriers differed from our DFT code's by a mean 0.004 eV (0.6% of their mean size), and by at most 0.03."], "outcome": "The top is a saddle that was converged on DFT's forces, with a negative curvature along its mode. DFT relaxations from its two sides gave the structures before and after it. Those could stop at 0.05 eV/Å, so either may be a shelf and no true minimum.", "top_above_the_reactants_eV": {"rev-vdW-DF2": 1.21, "r²SCAN+rVV10": 1.27, "optB88-vdW": 1.31, "RPBE": 1.3, "range": "0.10 eV, 8% of their mean size (0.10 eV without RPBE)"}, "reaction_energy_eV": {"rev-vdW-DF2": -0.74, "r²SCAN+rVV10": -0.88, "optB88-vdW": -0.73, "RPBE": -0.65, "range": "0.23 eV, 31% of their mean size (0.15 eV without RPBE)", "signs": "agree"}, "rates": {"about": "By transition-state theory, at kT/h over the highest in free energy of the top and the two sides, with no tunnelling, diffusion or count of equivalent paths. Where two fragments meet, a constant is per site, and is to be multiplied by both coverages. The adsorbate's atoms vibrate harmonically on a rigid slab, with imaginary modes and those under 50 cm⁻¹ raised to that, which understates the entropy of what is loosely bound.", "°C": [200, 300, 400], "forward": {"rev-vdW-DF2_zero_point_change_to_the_top_eV": 0.01, "rev-vdW-DF2_prefactor_over_the_top_at_300_°C_per_s": "1.4e+12", "log10_rate_constant_per_s": {"rev-vdW-DF2": [-0.8, 1.5, 3.0], "r²SCAN+rVV10": [-1.4, 0.9, 2.6], "optB88-vdW": [-1.9, 0.5, 2.2], "RPBE": [-1.7, 0.7, 2.4], "range": [1.1, 1.0, 0.8], "range_without_RPBE": [1.1, 1.0, 0.8]}}, "backward": {"rev-vdW-DF2_zero_point_change_to_the_top_eV": 0.04, "rev-vdW-DF2_prefactor_over_the_top_at_300_°C_per_s": "3.0e+12", "log10_rate_constant_per_s": {"rev-vdW-DF2": [-8.7, -5.0, -2.4], "r²SCAN+rVV10": [-10.8, -6.8, -3.9], "optB88-vdW": [-9.7, -5.9, -3.2], "RPBE": [-8.7, -5.0, -2.4], "range": [2.1, 1.8, 1.5], "range_without_RPBE": [2.1, 1.8, 1.5]}}}, "in_rev-vdW-DF2": {"apart": {"CHCC*": "C to 3 Ta; C to 2 Ta; C to 1 Ta", "CH*": "C to 3 Ta", "C2*": "C to 3 Ta (×2)"}, "along_the_path": {"before": {"eV_against_the_top_on_the_structures_mesh": -0.45, "parting_C2–C3_Å": 1.49, "bonded": "C to 3 Ta (×2); C to 1 N and 1 Ta"}, "top": {"eV_against_the_top_on_the_structures_mesh": 0.0, "parting_C2–C3_Å": 2.06, "bonded": "C to 3 Ta (×2); C to 1 N and 1 Ta"}, "after": {"eV_against_the_top_on_the_structures_mesh": -0.53, "parting_C2–C3_Å": 3.29, "bonded": "C to 3 Ta (×2); C to 1 N and 3 Ta"}}, "at_the_top": {"bonds_to_the_slab_Å": {"C1–Ta(s)": [2.09, 2.46, 2.57], "C2–Ta(s)": [2.13, 2.29, 2.37], "C3–N(s)": [1.39], "C3–Ta(s)": [2.07]}, "own_bonds_Å": {"C1–C2": 1.34, "C3–H4": 1.1}, "bader_charge_e": -1.48, "bader_charges_e": {"C1": -0.77, "C2": -0.84, "C3": 0.04, "H4": 0.08}, "work_function_eV": {"clean": 4.28, "with_it": 4.36}, "d_band_centre_of_the_bonded_atoms_when_clean_eV": 0.9, "largest_move_of_a_slab_atom_Å": 0.47, "wavenumbers_cm-1": "180i 311 409 465 502 578 599 730 817 1074 1391 3033", "structure_Å": "C1 0.00 0.00 0.67; C2 -0.15 -1.32 0.50; C3 1.23 -2.72 1.13; H4 1.38 -2.59 2.20; Ta(s) 1.43 -0.78 -1.18; Ta(s) -1.98 -0.80 -0.76; Ta(s) 0.11 1.74 -0.48; Ta(s) -0.02 -3.22 -0.45; N(s) 2.21 -2.32 0.24"}}, "run_times": ["a search for a fragment's poses with the learned potential PET-MAD (100 atoms): 724 s on 16 vCPUs (Intel Xeon).", "a search for a step's saddles with the learned potential PET-MAD (100 atoms): 437 s on 16 vCPUs (AMD EPYC).", "rev-vdW-DF2 search for a saddle and its ends in our DFT code, with the learned potential PET-MAD choosing the steps (100 atoms): 3,063 s on 16 vCPUs (Intel Xeon).", "rev-vdW-DF2 relaxation of a slab in our DFT code (96 atoms): 72 s on 16 vCPUs (AMD EPYC).", "rev-vdW-DF2 single point on a slab in our DFT code, with a search for lower electronic states, 3 runs (96 to 100 atoms): 51 to 1,162 s each on 16 vCPUs (Intel Xeon).", "r²SCAN+rVV10 single point on a slab in our DFT code, with a search for lower electronic states, 2 runs (96 to 100 atoms): 246 to 514 s each on 16 vCPUs (Intel Xeon).", "optB88-vdW single point on a slab in our DFT code, with a search for lower electronic states, 2 runs (96 to 100 atoms): 78 to 98 s each on 16 vCPUs (AMD EPYC).", "RPBE single point on a slab in our DFT code, with a search for lower electronic states, 2 runs (96 to 100 atoms): 153 to 190 s each on 16 vCPUs (Intel Xeon).", "searches for saddles and their ends with a learned potential, and not DFT (100 atoms): 22 s on one shared H100.", "rev-vdW-DF2 force constants of an adsorbate by finite differences in our DFT code (100 atoms): 653 s on 16 vCPUs (AMD EPYC)."]}